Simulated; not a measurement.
{"formula": "CeU5O12", "space_group": "C2/m", "property": "a calculation that gave no result", "of": {"calculation": "relaxation and ground state"}, "method": {"name": "r²SCAN+U (U = 1 eV on Ce and 1 eV on uranium)", "program": "dft"}, "structure": {"left_out_as_possibly_compressed": true, "relaxed_in": null, "starting_structure": "a calculated one from the Materials Project"}, "notes_on_the_results": {"notes": ["It was stopped before it finished."]}, "run_times": {"relaxation_and_ground_state": ["The learned potential PET-OMat, first guess at the structure, which DFT may not use (18 atoms): 9 s on 4 vCPUs (AMD EPYC).", "r²SCAN+U single point, 3 runs (18 atoms): from 4.1 min (4×4×4 k-mesh, light settings) to 36 min (36 k-points, spin-polarised) on 4 vCPUs (Intel Xeon), summing to 44 min.", "r²SCAN+U single point, 38 runs (spin-polarised): from 72 s (18 atoms, 48 k-points) to 85 min (18 atoms, 6×6×6 k-mesh) on 16 vCPUs, summing to 18 h.", "r²SCAN+U single point, 2 runs (36 atoms, 96 k-points, spin-polarised): 50 to 73 min each on 32 vCPUs (Intel Xeon).", "r²SCAN+U search for the lowest filling of the orbitals, 2 runs (18 atoms, 18 k-points, spin-polarised, light settings): 19 to 40 min each on 4 vCPUs (Intel Xeon).", "r²SCAN+U relaxation, with its SCF unconverged, 9 runs (spin-polarised): from 2.7 min (18 atoms, 100 k-points) to 25 min (36 atoms, 60 k-points) on 16 vCPUs, summing to 1.7 h.", "r²SCAN+U relaxation, 7 runs (spin-polarised): from 10 min (18 atoms, 100 k-points, 2 steps) to 3.4 h (18 atoms, 192 k-points, 26 steps) on 32 vCPUs, summing to 9.8 h.", "r²SCAN+U single point, with its SCF unconverged, 4 runs (spin-polarised): from 1.7 min (18 atoms, 4×4×4 k-mesh, light settings) to 30 min (36 atoms, 32 k-points, light settings) on 16 vCPUs, summing to 56 min.", "r²SCAN+U relaxation, unfinished, 2 runs (36 atoms, 60 k-points, spin-polarised): 5.0 h each on 32 vCPUs (Intel Xeon).", "Together these used 1035 vCPU-hours."]}}